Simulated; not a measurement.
{"film": "amorphous InGaZnO₄ of low density (4.75 g/cm³)", "defect": "none", "method": "Plane-wave PAW DFT in VASP 6.6.1, with the potentials In_d, Ga_d_GW, Zn, O and H, at 450 eV, in a periodic amorphous cell of about 72 metal atoms, made self-consistent at the one k-point (¼, ¼, ¼). Each run begins with a rough one in PBEsol, which in a charged cell gives a BRMIX warning, as it starts from neutral atoms. Every run is a single point at a structure that r²SCAN relaxed in our DFT code, in a cell that a learned potential had quenched. r²SCAN and LAK are meta-GGAs, and HSE06 is a screened hybrid. A shift is a core electron's binding energy, as XPS sees it, less its element's mean in the perfect cell. An initial-state shift has no hole, and is that of the depth of r²SCAN's 1s level, for the metals too. A shift with the hole comes from the cost in total energy of taking an electron from one atom's O 1s, In 3d, Ga 2p or Zn 2p shell and out of the cell, while the valence electrons relax, without spin, and the atoms and the other core electrons are held. That cost less the 1s level's depth is set against its mean over eight O, or two atoms of that metal, drawn at random from the perfect cell, and the difference is added to the initial-state shift. So a cell's drawn atoms of one element have the same mean shift in every method, and the methods' agreement on the metals is partly by construction. The crystals were relaxed in r²SCAN in VASP, and then run likewise. In, Ga and Zn count as bonded to O within 2.65, 2.35 and 2.5 Å, and to H within 2.45, 2.2 and 2.25, and H to O within 1.3.", "film's_making": "The film is modelled by 8 cubic, periodic and stoichiometric cells of 168 atoms, with no surface and no hydrogen of their own. A learned potential cooled each from a melt, at 10 K/ps from 1,900 to 700 K, in a swollen box that it then released, which left it less dense, with wider voids. r²SCAN relaxed the cells to zero pressure, though a cube keeps a shear stress of about 1 GPa, and aged them: it put a vacancy (neutral, and +2) or a proton at each O, or a hydride beside each metal atom, relaxed, undid that and relaxed again, and kept any form that was over 0.04 eV lower with no O–O or metal–metal bond. A wider search can still find lower ones. A sputtered or ALD film isn't made so, and its structure may differ.", "known_errors": "An initial-state shift can have the wrong sign beside a defect: in our first 450 or so defects, r²SCAN's hole added 0.4 to 1.0 eV at a hydroxyl, and took 0.3 to 1.0 eV from a metal with trapped electrons, 0.2 ± 0.1 from a hydride's metal and 0.1 ± 0.2 from an O beside a vacancy. Beside a charged defect that was alone, with no free carriers, the shifts would be roughly 0.2 eV higher for each positive charge and lower for each negative one, which can be 100% of them, and that isn't added. The few drawn atoms leave the zero of the shifts with a hole unsure by about 0.04 eV, or 8% of a shift of 0.5 eV. In five defects' cells, a cutoff of 600 eV or four k-points moved r²SCAN's shifts by at most 0.01 eV, or 2% of their mean size. Between gases, such shifts were within about 5% of those of PySCF with all electrons, though each metal had only two or three gases. No larger cell was tried, and no second code has repeated a film.", "lab_check": "Against hydroxyls' measured O 1s shifts in eight crystalline hydroxides and oxyhydroxides, r²SCAN's were 14% (0.16 eV) off on average, mostly too small, which passes our bar of 25%. LAK's and HSE06's were 12% off. In amorphous InGaZnO₄, ZnGa₂O₄ and ZnAl₂O₄, seven separations of O 1s from a metal's line, less the same in that metal's own oxide, were 92% (0.23 eV) off in r²SCAN, which misses that bar, though the sources themselves scatter by 0.1 to 0.3 eV. The shifts of metal–metal bonds in GaSe and InSe had the right sign and were 33% too small, but are too few for a test. No shift at a vacancy or a hydride was checked.", "series": "XPS shifts: perfect cells of amorphous InGaZnO₄ of low density (4.75 g/cm³)", "cell": {"name": "cell 7", "atoms": "In24 Ga24 Zn24 O96", "side_Å": 13.74, "film's_density_g/cm³": 4.75}, "atoms": [{"line": "In 3d of atom 10", "neighbours": "O at 1.99, 2.03, 2.07 and 2.14 Å; nearest metal Ga at 2.89 Å", "initial-state_shift_in_r²SCAN_eV": 0.39, "shift_with_the_hole_eV": {"r²SCAN": 0.37, "LAK": 0.37, "HSE06": 0.42}}, {"line": "In 3d of atom 20", "neighbours": "O at 2.10, 2.11, 2.12, 2.14 and 2.15 Å; nearest metal In at 3.09 Å", "initial-state_shift_in_r²SCAN_eV": -0.32, "shift_with_the_hole_eV": {"r²SCAN": -0.31, "LAK": -0.3, "HSE06": -0.35}}, {"line": "Ga 2p of atom 29", "neighbours": "O at 1.81, 1.83, 1.94 and 1.97 Å; nearest metal Zn at 2.87 Å", "initial-state_shift_in_r²SCAN_eV": 0.36, "shift_with_the_hole_eV": {"r²SCAN": 0.31, "LAK": 0.33, "HSE06": 0.35}}, {"line": "Ga 2p of atom 37", "neighbours": "O at 1.77, 1.82, 1.85 and 1.88 Å; nearest metal In at 3.03 Å", "initial-state_shift_in_r²SCAN_eV": -0.7, "shift_with_the_hole_eV": {"r²SCAN": -0.65, "LAK": -0.67, "HSE06": -0.69}}, {"line": "Zn 2p of atom 54", "neighbours": "O at 1.88, 1.98, 2.00 and 2.08 Å; nearest metal Ga at 2.87 Å", "initial-state_shift_in_r²SCAN_eV": -0.24, "shift_with_the_hole_eV": {"r²SCAN": -0.28, "LAK": -0.27, "HSE06": -0.28}}, {"line": "Zn 2p of atom 65", "neighbours": "O at 1.94, 1.95, 1.95 and 2.01 Å; nearest metal In at 2.95 Å", "initial-state_shift_in_r²SCAN_eV": -0.53, "shift_with_the_hole_eV": {"r²SCAN": -0.49, "LAK": -0.5, "HSE06": -0.49}}, {"line": "O 1s of atom 84", "neighbours_(and_how_many_O_each_metal_has)": "Zn at 1.89 Å (4 O), Zn at 2.01 Å (4 O), In at 2.07 Å (5 O)", "initial-state_shift_in_r²SCAN_eV": -0.37, "shift_with_the_hole_eV": {"r²SCAN": -0.59, "LAK": -0.62, "HSE06": -0.62}}, {"line": "O 1s of atom 104", "neighbours_(and_how_many_O_each_metal_has)": "Ga at 1.84 Å (5 O), Ga at 1.87 Å (5 O), In at 2.09 Å (4 O)", "initial-state_shift_in_r²SCAN_eV": 0.08, "shift_with_the_hole_eV": {"r²SCAN": 0.18, "LAK": 0.19, "HSE06": 0.21}}, {"line": "O 1s of atom 116", "neighbours_(and_how_many_O_each_metal_has)": "Ga at 1.87 Å (5 O), Ga at 1.87 Å (4 O), Ga at 1.96 Å (5 O)", "initial-state_shift_in_r²SCAN_eV": 0.35, "shift_with_the_hole_eV": {"r²SCAN": 0.52, "LAK": 0.54, "HSE06": 0.52}}, {"line": "O 1s of atom 118", "neighbours_(and_how_many_O_each_metal_has)": "Ga at 1.80 Å (4 O), Zn at 1.95 Å (4 O), In at 2.13 Å (5 O)", "initial-state_shift_in_r²SCAN_eV": -0.37, "shift_with_the_hole_eV": {"r²SCAN": -0.26, "LAK": -0.25, "HSE06": -0.27}}, {"line": "O 1s of atom 141", "neighbours_(and_how_many_O_each_metal_has)": "Ga at 1.83 Å (4 O), Zn at 2.03 Å (4 O), In at 2.17 Å (5 O)", "initial-state_shift_in_r²SCAN_eV": 0.21, "shift_with_the_hole_eV": {"r²SCAN": 0.06, "LAK": 0.07, "HSE06": 0.06}}, {"line": "O 1s of atom 147", "neighbours_(and_how_many_O_each_metal_has)": "Ga at 1.89 Å (5 O), Zn at 1.97 Å (4 O), In at 2.04 Å (5 O)", "initial-state_shift_in_r²SCAN_eV": -0.33, "shift_with_the_hole_eV": {"r²SCAN": -0.32, "LAK": -0.34, "HSE06": -0.32}}, {"line": "O 1s of atom 148", "neighbours_(and_how_many_O_each_metal_has)": "Ga at 1.83 Å (4 O), Zn at 2.00 Å (4 O), In at 2.06 Å (5 O)", "initial-state_shift_in_r²SCAN_eV": 0.12, "shift_with_the_hole_eV": {"r²SCAN": 0.14, "LAK": 0.15, "HSE06": 0.16}}, {"line": "O 1s of atom 150", "neighbours_(and_how_many_O_each_metal_has)": "Ga at 1.83 Å (4 O), Zn at 1.98 Å (4 O), In at 2.09 Å (5 O)", "initial-state_shift_in_r²SCAN_eV": -0.03, "shift_with_the_hole_eV": {"r²SCAN": -0.07, "LAK": -0.09, "HSE06": -0.07}}], "initial-state_shifts_of_all_its_atoms_in_r²SCAN_eV": {"In": {"atoms": 24, "standard_deviation": 0.3, "least": -0.83, "most": 0.52, "mean_by_neighbours,_where_three_or_more_have_them": {"the 17 with 5 O": -0.04, "the 5 with 6 O": -0.01}}, "Ga": {"atoms": 24, "standard_deviation": 0.29, "least": -0.7, "most": 0.54, "mean_by_neighbours,_where_three_or_more_have_them": {"the 18 with 4 O": -0.02, "the 6 with 5 O": 0.06}}, "Zn": {"atoms": 24, "standard_deviation": 0.35, "least": -0.64, "most": 0.81, "mean_by_neighbours,_where_three_or_more_have_them": {"the 3 with 3 O": 0.57, "the 21 with 4 O": -0.08}}, "O": {"atoms": 96, "standard_deviation": 0.35, "least": -0.96, "most": 0.76, "mean_by_neighbours,_where_three_or_more_have_them": {"the 8 with Ga2Zn": 0.22, "the 3 with Ga3": 0.47, "the 4 with GaZn2": -0.36, "the 12 with In2Ga": -0.17, "the 7 with In2GaZn": 0.16, "the 9 with In2Zn": -0.29, "the 6 with In2Zn2": 0.25, "the 7 with InGa2": 0.07, "the 18 with InGaZn": -0.1, "the 6 with InGaZn2": 0.14, "the 3 with InZn2": -0.44}}}, "mean_binding_energy_of_O_1s_less_a_metal_line's,_less_the_same_in_its_crystalline_oxide_eV": {"In 3d, against In₂O₃": {"r²SCAN": 0.14, "LAK": 0.21, "HSE06": 0.08}, "Ga 2p, against β-Ga₂O₃": {"r²SCAN": -0.24, "LAK": -0.18, "HSE06": -0.27}, "Zn 2p, against ZnO": {"r²SCAN": -0.44, "LAK": -0.37, "HSE06": -0.4}}, "mean_seconds_for_one_hole_on_16_vCPUs,_with_the_last_two_starting_from_r²SCAN's_orbitals": {"the start in PBEsol": 316, "r²SCAN": 530, "LAK": 642, "HSE06": 3169}, "run_times": ["r²SCAN ground state, with core levels and field gradients, in VASP (168 atoms): 931 s on 16 vCPUs (AMD EPYC).", "single points with a core hole in r²SCAN, then LAK, then HSE06, in VASP, 14 runs (168 atoms): 3,076 to 6,291 s each on 16 vCPUs (AMD EPYC, Intel Xeon).", "LAK ground state, with core levels and field gradients, in VASP (168 atoms): 1,372 s on 16 vCPUs (AMD EPYC).", "HSE06 ground state, with core levels and field gradients, in VASP (168 atoms): 3,344 s on 16 vCPUs (AMD EPYC)."]}